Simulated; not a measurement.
{"formula": "Co2TiIn", "space_group": "Fm-3m", "property": "magnetic moments under pressure", "method": {"name": "r²SCAN, from cells of slightly less and more volume with the shape and atoms relaxed, at 0 K", "program": "dft", "known_error": "In our tests of r²SCAN on three strongly magnetic metals, the net moment's fall with pressure was within 12% of the measured one in two of them, but three times too small in YFe₂, and in 29 crystals whose d ln m/d ln V was 1 or more, another meta-GGA found no magnetic order in half, and typically differed by a factor of two in the rest."}, "notes": ["The remaining notes are on the crystal's structure and ground state.", "r²SCAN can give a metal moments that are too large, or that the real one lacks, and can choose the wrong order."], "caution": "The crystal's structure or ground state is in some doubt; see the notes after the results.", "values": {"log_moment_slope_with_log_volume": 1.55, "hydrostatic_bulk_modulus_GPa": 148}, "structure": {"cell": {"a": 6.079}, "sites": [["Co", "8c", 0.25, 0.25, 0.25], ["Ti", "4a", 0, 0, 0], ["In", "4b", 0.5, 0.5, 0.5]], "relaxed_in": "r²SCAN", "starting_structure": "a calculated one from the Open Quantum Materials Database"}, "ground_state": {"method": "r²SCAN", "program": "dft", "energy_above_hull_meV_per_atom": 0, "magnetic_order": "antiferromagnetic"}, "notes_on_the_results": {"notes": ["With 2% less and more volume (steps of 0.02 in ln V), and the shape and atoms relaxed, in the same magnetic order, the pressure changes by +3.10 and −2.82 GPa, which is a bulk modulus of 148 GPa.", "The integral of the spin density's size, which is 0.79 μB per atom, changes by −3.14% when squeezed and by +3.07% when stretched, so d ln m/d ln V is 1.55.", "The remaining notes are on the crystal's structure and ground state.", "In its magnetic order, a distortion strains the crystal by up to 2.2%, which is averaged out in the structure that is given."]}, "run_times": {"this_property": ["r²SCAN relaxation in a fixed cell, 5 runs (8 atoms, 768 k-points, spin-polarised, 1 step): 9 to 15 s each on 16 vCPUs (AMD EPYC), summing to 65 s."]}}